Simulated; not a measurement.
{"title": "HF turning OH into H₂O, on hydroxylated monoclinic ZrO₂(-111), with 2.3 terminal OH, 2.3 bridging OH and 2.3 H₂O per nm²", "sort": "an anion's removal by an acid", "process": "chemical etching, by neutral molecules or atoms in a vacuum, with no ions, light or solvent", "equation": "*Zr + *OH + HF(g) → *Zr–F + H₂O(g)", "notation": "A star marks an atom that is bound to the rest of the solid, a dot a dangling bond, and (g) one molecule or atom in the gas.", "surface": "hydroxylated monoclinic ZrO₂(-111), with 2.3 terminal OH, 2.3 bridging OH and 2.3 H₂O per nm².", "molecules": ["HF, hydrogen fluoride"], "series": [{"series": "A molecule parts over two of the surface's atoms (the proton's relay: none; the surface: hydroxylated monoclinic ZrO₂(-111), with 2.3 terminal OH, 2.3 bridging OH and 2.3 H₂O per nm²; the atoms to which its halves are drawn: Zr and OH)", "what_changes": "the etchant", "here": "HF"}, {"series": "A molecule parts over two of the surface's atoms (the etchant: HF; the surface: hydroxylated monoclinic ZrO₂(-111), with 2.3 terminal OH, 2.3 bridging OH and 2.3 H₂O per nm²; the atoms to which its halves are drawn: Zr and OH)", "what_changes": "the proton's relay", "here": "none"}, {"series": "A molecule parts over two of the surface's atoms (the etchant: HF; the proton's relay: none; the atoms to which its halves are drawn: a cation and OH)", "what_changes": "the surface and its site", "here": "hydroxylated monoclinic ZrO₂(-111), with 2.3 terminal OH, 2.3 bridging OH and 2.3 H₂O per nm²; Zr and OH"}], "method": {"slab": "The slab was cut from the bulk crystal, with 3 trilayers, of which the lowest is held. Water was partly split on it, at places that were sought with the learned potential PET-MAD and ranked in r²SCAN+rVV10. Its back has the same ending, which is held too. For this record DFT relaxed all but the 54 held atoms of the slab's 144 (Zr₃₆H₂₄O₈₄), in a periodic cell of 11.97 by 12.18 Å at 114° (1.33 nm²) that is 25 Å high. The cell's sides and the held atoms' places were set beforehand, with our DFT code, another plane-wave PAW code.", "dft": "Plane-wave PAW DFT in VASP 6.6.1, with a cutoff of 500 eV, the Γ point alone, Gaussian smearing of 0.01 eV and a dipole correction. Each gas is one molecule in a box, at the same cutoff. The PAW datasets are VASP's F_GW_new, H_GW, O_GW_new and Zr_sv_GW, whose projectors are applied in real space on slabs. Structures were converged on r²SCAN+rVV10's own forces, to 0.03 eV/Å unless a doubt says otherwise, by our optimiser, in which a learned potential only chooses the next point. Each energy is then a single point from a fresh start, with its total moment held at a whole number. Where a closed shell on a slab had orbitals that polarise easily, or a narrow gap, a start with opposed moments was tried too, and a triplet if that won, if the gap was narrow or, in r²SCAN+rVV10, if one atom had filled and empty levels close together. A molecule with a small gap was tried at other total moments. Other methods began from r²SCAN+rVV10's moments, and on a slab kept an open shell's total. The lowest state is given, and that search can miss a lower one. The values in HSE06-D3(BJ), rev-vdW-DF2 and RPBE are such single points on r²SCAN+rVV10's structures, and not those methods' own minima or saddles. RPBE has no dispersion term, so can put a state that dispersion binds, as it does a large adsorbed molecule, far too high. Short launches in RPBE start each run, seed its spins, and print the charges of r²SCAN+rVV10's orbitals, which they then hold still. Their energies and forces, of which VASP can warn, aren't used. HSE06's exact exchange is on VASP's coarser grid (PRECFOCK = Fast), which by an estimate puts about 1% of such cases off by 0.02 to 0.05 eV, or over 10% of a small value.", "search": "Paths were searched with the potential PET-MAD (PET-MAD-S 1.6, learned from r²SCAN without spin), with D3(BJ) added. From 5 choices of reacting atoms it relaxed 158 poses with the bonds half made, tried to climb from 18 of them to saddles, and drove the bonds from 16 other starts, and found 13 paths, repeats included. The choices were of these sorts: over two bonded atoms; over two atoms that aren't bonded. One of the lowest paths was then tried in DFT. A lower path, or another reaction altogether, may exist. Any barrier between the gas and the path's start wasn't searched for in DFT. Beside those counts, a second search from 31 new starts, with another learned potential, offered DFT two further paths. The lowest product was also sought by a second search, from new starts.", "zero_point_terms": "They are harmonic, from the vibrations of 13 atoms at and around the reacting bonds, with all the others held. DFT's are from central differences of 0.03 Å, which soften the turning of an X–H, so that a free H₂'s or HF's reads up to about 200i cm⁻¹. "}, "known_errors": ["This sort of step hasn't been checked against measurements. Where 17 saddles from the same search were set against experiments, mostly for small molecules on silicon and metals, r²SCAN+rVV10's energy from the gas was off by 0.38 eV on average (70% of their mean size), and too low in 16. These checks, and any counts of repeated searches, are from calculations in our DFT code, another code. The quickest 26 of 28 steps that were searched afresh in both codes had the same sort of outcome, though in one a search found only a part of the path. Their r²SCAN+rVV10 barriers and other energies differed by a mean 0.018 eV (under 2%), and by at most 0.05 eV but for two reaction energies (0.13 and 0.28 eV), whose searches probably found different products. The other 2 weren't compared.", "In a random 44 steps with a whole barrier, a harder search from another seed moved that by a mean 0.04 eV (3%), and lowered no highest saddle by over 0.05 eV, but in two it found only a barrier 0.3 or 0.5 eV (5 or 48%) higher. Of eight with a partial or stray path, it lowered one by 1.05 eV (75% of those barriers' mean). Of 11 with no barrier, it gave a saddle in one. ", "Energies are electronic ones, extrapolated to no smearing, with no zero-point, thermal or entropy terms and no spin–orbit coupling. They hold for this slab and coverage, and the slab's size wasn't varied for this case."], "reacting_bonds": {"mechanism_searched": "The molecule's F goes to Zr. Its H goes to OH, which leaves as H₂O.", "site_and_mechanism": "over two atoms that aren't bonded", "bonds_to_form": ["Zr115–F145", "O131–H146"], "bonds_to_break": ["F145–H146"], "bonds_free_to_break_or_stay": ["O131–Zr105"]}, "outcome": "No barrier was found along this path. DFT followed it downhill to the reacted state. It starts 0.23 eV below the reactants apart, with the gas's nearest atom 2.2 Å from one of the surface's. The gas can also stay whole, as the adsorbed complex, and the barrier from that is unknown. The step's largest rise is from the path's end to the products apart.", "values": [{"quantity": "barrier from the path's start to its end", "definition": "No saddle was found, in r²SCAN+rVV10. The other methods didn't test that.", "eV": {"r²SCAN+rVV10": 0.0}}, {"quantity": "largest rise", "definition": "Each method's own largest rise from one state to a later one, between the reactants and the products, among the states that it calculated. In r²SCAN+rVV10 it's from the path's end to the products apart. In r²SCAN+rVV10 its surface after the step lies 0.18 eV above the lowest product found, so a better way to the gas may need up to that much less.", "eV": {"r²SCAN+rVV10": 1.2, "HSE06-D3(BJ)": 1.1, "rev-vdW-DF2": 1.05, "RPBE": 0.42}, "agreement": "The slab's 3 methods with dispersion span 0.15 eV, or 12% of r²SCAN+rVV10's value.", "zero_point_term_to_add_eV": {"r²SCAN+rVV10": -0.13}}, {"quantity": "adsorption energy", "definition": "The energy of the adsorbed complex less that of the reactants apart. It's negative where the gas binds, before it reacts. Only places near the reacting sites were searched.", "eV": {"r²SCAN+rVV10": -0.85, "HSE06-D3(BJ)": -0.81, "rev-vdW-DF2": -0.8, "RPBE": -0.49}, "agreement": "The slab's 3 methods with dispersion agree on the sign, and span 0.05 eV, or 6% of r²SCAN+rVV10's value. RPBE, without dispersion, has the same sign as r²SCAN+rVV10.", "zero_point_term_to_add_eV": {"r²SCAN+rVV10": 0.08}}, {"quantity": "reaction energy", "definition": "The energy of the products apart less that of the reactants apart. It's negative where the step releases energy. The surface after was relaxed from this path's end, and may not be in its lowest form.", "eV": {"r²SCAN+rVV10": -0.33, "HSE06-D3(BJ)": -0.32, "rev-vdW-DF2": -0.3, "RPBE": -0.52}, "agreement": "The slab's 3 methods with dispersion agree on the sign, and span 0.03 eV, or 9% of r²SCAN+rVV10's value. RPBE, without dispersion, has the same sign as r²SCAN+rVV10.", "zero_point_term_to_add_eV": {"r²SCAN+rVV10": -0.01}}, {"quantity": "reaction energy to the lowest product found", "definition": "The same equation's energy, to the lowest product of a separate search over sites and conformers, which a learned potential proposed and DFT relaxed. No path to that product was calculated. This case's series take this value. Its route or site: over two bonded atoms. In it Zr103 is bonded to F145, O109, O97, O94, O118, O107 and O86; F145 is bonded to Zr103.", "eV": {"r²SCAN+rVV10": -0.51, "HSE06-D3(BJ)": -0.47, "rev-vdW-DF2": -0.47, "RPBE": -0.58}, "agreement": "The slab's 3 methods with dispersion agree on the sign, and span 0.04 eV, or 8% of r²SCAN+rVV10's value. RPBE, without dispersion, has the same sign as r²SCAN+rVV10."}, {"quantity": "reaction energy before anything leaves", "definition": "The energy of the path's end less that of the reactants apart.", "eV": {"r²SCAN+rVV10": -1.53, "HSE06-D3(BJ)": -1.42, "rev-vdW-DF2": -1.35, "RPBE": -0.94}, "agreement": "The slab's 3 methods with dispersion agree on the sign, and span 0.18 eV, or 12% of r²SCAN+rVV10's value. RPBE, without dispersion, has the same sign as r²SCAN+rVV10.", "zero_point_term_to_add_eV": {"r²SCAN+rVV10": 0.12}}, {"quantity": "desorption energy of what leaves", "definition": "The energy of the products apart less that of the path's end. It includes the surface's relaxation afterwards, and no barrier to it was searched for. In r²SCAN+rVV10 its surface after the step lies 0.18 eV above the lowest product found, so a better way to the gas may need up to that much less.", "eV": {"r²SCAN+rVV10": 1.2, "HSE06-D3(BJ)": 1.1, "rev-vdW-DF2": 1.05, "RPBE": 0.42}, "agreement": "The slab's 3 methods with dispersion agree on the sign, and span 0.15 eV, or 12% of r²SCAN+rVV10's value. RPBE, without dispersion, has the same sign as r²SCAN+rVV10.", "zero_point_term_to_add_eV": {"r²SCAN+rVV10": -0.13}}], "states": {"about": "All of these are r²SCAN+rVV10's, unless a key names another method. An atom's number is its place in the cell, and a bonded neighbour is any atom within about 1.3 times the sum of the covalent radii, which at a saddle can be a mere contact. Energies count from the surface before the step, with any arriving gas far away. Stiff vibrations are the harmonic ones above 1300 cm⁻¹, of the atoms around the reacting bonds alone. A slab's gap and edges are those of the whole thin slab at its k-points, surface states and underside included, so they aren't the material's own. Where a molecule has no bound empty level, its LUMO is a state of its box. The dipole is the whole cell's, and is positive where its positive end is on top. Bader's charges are from VASP's smooth valence density, in basins that critic2 found, and in tests lay up to 0.23 e from those of our DFT code (about 6% of Si's, and 10% of H's). ", "in_order": [{"state": "the surface before the step", "is": "a minimum", "lengths_Å": {"O131–Zr105": 2.11}, "stiff_vibrations_per_cm": [3544, 3795], "bonded_neighbours_Å": {"Zr105": "O110 2.08, O131 2.11, O99 2.13, O108 2.17, O120 2.19, O96 2.19, O87 2.28", "Zr115": "O91 2.00, O110 2.06, O94 2.13, O118 2.18, O125 2.18, O121 2.19", "O131": "H142 0.96, Zr105 2.11"}, "bader_charges_e": {"Zr105": 2.68, "Zr115": 2.67, "O131": -1.32}, "gap_eV": {"r²SCAN+rVV10": 4.48, "HSE06-D3(BJ)": 5.58}, "band_edges_from_the_vacuum_eV": {"r²SCAN+rVV10": {"highest_filled": -6.65, "lowest_empty": -2.17}, "HSE06-D3(BJ)": {"highest_filled": -7.37, "lowest_empty": -1.79}}, "dipole_e_Å": -0.01}, {"state": "the arriving gas", "is": "a molecule of HF", "lengths_Å": {"F145–H146": 0.92}, "stiff_vibrations_per_cm": [4055], "bonded_neighbours_Å": {"F145": "H146 0.92", "H146": "F145 0.92"}, "bader_charges_e": {"F145": -0.77, "H146": 0.77}, "homo_lumo_gap_eV": {"r²SCAN+rVV10": 9.72, "HSE06-D3(BJ)": 10.73}}, {"state": "the adsorbed complex", "is": "a minimum off the path, the lowest that was found with the gas whole, which may lie at another site", "energy_eV": -0.85, "lengths_Å": {"F145–H146": 1.0, "H146–O126": 1.43, "F145–H141": 1.63}, "stiff_vibrations_per_cm": [2535, 3552, 3785], "bonded_neighbours_Å": {"O126": "H128 0.99, Zr117 2.23, Zr100 2.30", "H141": "O135 0.99", "F145": "H146 1.00", "H146": "F145 1.00"}, "bader_charges_e": {"O126": -1.37, "H141": 0.72, "F145": -0.81, "H146": 0.75, "sum over the atoms from the gas": -0.06}, "gap_eV": {"r²SCAN+rVV10": 4.47, "HSE06-D3(BJ)": 5.58}, "dipole_e_Å": -0.27}, {"state": "the path's start", "is": "no minimum, but the point from which DFT's free relaxation began, as the potential's search placed it", "energy_eV": -0.23, "lengths_Å": {"Zr115–F145": 4.43, "O131–H146": 2.41, "F145–H146": 0.93, "O131–Zr105": 2.15}}, {"state": "the path's end", "is": "a minimum", "energy_eV": -1.53, "lengths_Å": {"Zr115–F145": 2.02, "O131–H146": 1.01, "F145–H146": 2.9, "O131–Zr105": 2.33}, "stiff_vibrations_per_cm": [1625, 2866, 3720, 3807], "bonded_neighbours_Å": {"Zr105": "O110 2.07, O99 2.12, O108 2.14, O87 2.17, O96 2.17, O120 2.18, O131 2.33", "Zr115": "F145 2.02, O110 2.08, O91 2.13, O94 2.16, O121 2.21, O118 2.22, O125 2.30", "O131": "H142 0.97, H146 1.01, Zr105 2.33", "F145": "Zr115 2.02", "H146": "O131 1.01"}, "bader_charges_e": {"Zr105": 2.67, "Zr115": 2.72, "O131": -1.34, "F145": -0.77, "H146": 0.7}, "gap_eV": {"r²SCAN+rVV10": 4.46, "HSE06-D3(BJ)": 5.56}, "dipole_e_Å": 0.04}, {"state": "the surface after the step", "is": "a minimum", "lengths_Å": {"Zr115–F145": 2.03}, "stiff_vibrations_per_cm": [3841], "bonded_neighbours_Å": {"Zr105": "O110 2.02, O87 2.10, O120 2.11, O99 2.12, O108 2.16, O96 2.17", "Zr115": "F145 2.03, O91 2.12, O110 2.13, O118 2.19, O121 2.20, O94 2.22, O125 2.23", "F145": "Zr115 2.03"}, "bader_charges_e": {"Zr105": 2.63, "Zr115": 2.74, "F145": -0.77}, "gap_eV": {"r²SCAN+rVV10": 4.45, "HSE06-D3(BJ)": 5.56}, "band_edges_from_the_vacuum_eV": {"r²SCAN+rVV10": {"highest_filled": -6.66, "lowest_empty": -2.21}, "HSE06-D3(BJ)": {"highest_filled": -7.39, "lowest_empty": -1.84}}, "dipole_e_Å": -0.04}, {"state": "the leaving gas", "is": "a molecule of H₂O", "lengths_Å": {"O131–H146": 0.96}, "stiff_vibrations_per_cm": [1635, 3782, 3886], "bonded_neighbours_Å": {"O131": "H146 0.96, H142 0.96", "H146": "O131 0.96"}, "bader_charges_e": {"O131": -1.24, "H146": 0.62}, "homo_lumo_gap_eV": {"r²SCAN+rVV10": 7.19, "HSE06-D3(BJ)": 7.96}}]}, "structures": {"about": "Positions in Å of the reacting groups and the atoms that hold them, with the vacuum along +z. The minima and saddles are r²SCAN+rVV10's. The slab is periodic in its plane, so two bonded atoms may be printed a cell apart.", "the path's start": "O87 -4.00 9.40 12.63; O91 -5.90 6.42 13.70; O94 -8.72 7.31 14.01; O96 -2.40 11.01 14.01; O99 -3.19 7.45 14.25; Zr105 -3.64 9.43 14.89; O108 -4.74 11.30 14.94; O110 -5.64 8.88 15.00; Zr115 -6.93 7.28 15.18; O118 -7.91 5.38 15.56; O120 -1.60 9.09 15.58; O121 -8.04 9.10 15.70; O125 -5.26 6.40 16.28; O131 -3.99 9.22 16.99; H142 -3.17 9.25 17.50; F145 -5.91 8.11 19.41; H146 -5.41 8.68 18.87", "the path's end": "O87 -3.99 9.41 12.64; O91 -5.89 6.35 13.75; O94 -8.71 7.31 14.05; O96 -2.43 11.02 13.99; O99 -3.17 7.43 14.22; Zr105 -3.65 9.42 14.78; O108 -4.71 11.25 15.15; O110 -5.63 8.85 14.98; Zr115 -6.97 7.30 15.32; O118 -7.90 5.30 15.51; O120 -1.65 9.10 15.57; O121 -8.08 9.19 15.61; O125 -5.04 6.46 16.26; O131 -3.90 8.70 16.98; H142 -3.01 8.52 17.30; F145 -7.20 7.41 17.32; H146 -4.36 7.81 16.84"}, "run_times": ["search for the step's paths with the learned potential PET-MAD and D3(BJ) (146 atoms): 2,510 s on 16 vCPUs (AMD EPYC).", "starts for a second search with the learned potential PET-MAD and D3(BJ) (146 atoms): 481 s on 8 vCPUs (AMD EPYC).", "searches for saddles and their ends with a learned potential, and not DFT (146 atoms): 51 s on one shared H100.", "single points on a second search's paths with the learned potential PET-MAD and D3(BJ) (146 atoms): 268 s on 4 vCPUs (AMD EPYC).", "r²SCAN+rVV10 relaxation in VASP, with the learned potential PET-MAD choosing the steps, 11 runs (143 to 146 atoms): 512 to 2,066 s each on 32 vCPUs (AMD EPYC, Intel Xeon).", "r²SCAN+rVV10 single point in VASP, after a rough start in RPBE, 13 runs (143 to 146 atoms): 344 to 773 s each on 32 vCPUs (AMD EPYC, Intel Xeon).", "r²SCAN+rVV10 relaxation of a molecule in VASP, with the learned potential PET-MAD choosing the steps, 2 runs (2 to 3 atoms): 67 to 112 s each on 8 vCPUs (AMD EPYC).", "r²SCAN+rVV10 single point of a molecule in VASP, after a rough start in RPBE, 2 runs (2 to 3 atoms): 78 to 94 s each on 8 vCPUs (AMD EPYC).", "r²SCAN+rVV10 search for saddles and their ends in VASP, with the learned potential PET-MAD choosing the steps (146 atoms): 4,363 s on 32 vCPUs (AMD EPYC).", "search for the lowest product with the learned potential PET-MAD and D3(BJ) (146 atoms): 498 s on 16 vCPUs (AMD EPYC).", "first guesses at the step's saddles with the learned potential PET-MAD and D3(BJ) (146 atoms): 514 s on 16 vCPUs (AMD EPYC).", "relaxations with a learned potential, and not DFT (143 atoms): 30 s on one shared H100.", "checks of the proposed structures with the learned potential PET-MAD and D3(BJ) (146 atoms): 79 s on 8 vCPUs (AMD EPYC).", "relaxations with the learned potential PET-MAD and D3(BJ) (143 atoms): 103 s on 8 vCPUs (AMD EPYC).", "rev-vdW-DF2 single point in VASP, after a rough start in RPBE, 5 runs (143 to 146 atoms): 267 to 389 s each on 16 vCPUs (AMD EPYC).", "RPBE single point in VASP, after a rough start in RPBE, 5 runs (143 to 146 atoms): 301 to 423 s each on 16 vCPUs (AMD EPYC, Intel Xeon).", "HSE06-D3(BJ) single point in VASP, after a rough start in RPBE, 5 runs (143 to 146 atoms): 1,044 to 2,115 s each on 32 vCPUs (AMD EPYC).", "rev-vdW-DF2 single point of a molecule in VASP, after a rough start in RPBE, 2 runs (2 to 3 atoms): 34 to 45 s each on 8 vCPUs (AMD EPYC, Intel Xeon).", "RPBE single point of a molecule in VASP, after a rough start in RPBE, 2 runs (2 to 3 atoms): 20 to 23 s each on 8 vCPUs (AMD EPYC, Intel Xeon).", "HSE06-D3(BJ) single point of a molecule in VASP, after a rough start in RPBE, 2 runs (2 to 3 atoms): 30 to 33 s each on 8 vCPUs (AMD EPYC, Intel Xeon).", "r²SCAN+rVV10 force constants by finite differences in VASP, 4 runs (143 to 146 atoms): 7,203 to 15,557 s each on 32 vCPUs (AMD EPYC, Intel Xeon).", "r²SCAN+rVV10 force constants by finite differences in VASP, 2 runs (2 to 3 atoms): 263 to 565 s each on 8 vCPUs (AMD EPYC, Intel Xeon)."]}